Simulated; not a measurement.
{"formula": "Cu2UO2(AsO4)2", "space_group": "C2/m", "property": "relaxed structure and formation energy", "method": {"name": "r²SCAN+U (U = 3 eV on Cu)", "program": "dft", "known_error": "On oxides, oxysalts and halides of mono- and divalent Cu in our tests, each left out of the fit of its elements' energies, it missed measured formation enthalpies by 0.02 eV per atom on average."}, "notes": ["A learned potential took the relaxation's first steps, and DFT finished it. No distortion of lower symmetry was looked for, except any that an order of spins or orbitals brings, so the crystal may be unstable against one.", "The values with spin–orbit coupling rest on a further run, with no atom moved and the spins started along c. All the others leave it out. With Pa to Cm we haven't tested the coupling's effect on the formation energy against measurement, and it can differ much between functionals and between programs.", "The hull is built from a list of measured and predicted phases of these elements, in the same method. Most of those were relaxed by a learned potential and then loosely by DFT, which in a few left the potential's cell as it was.", "The energies of the metals with a U, and of O₂, F₂ and Cl₂, each have a shift that is fitted to measured formation enthalpies.", "A label such as O1 counts that element's sites, in the structure's order.", "Our list of phases has no other structure of this formula, so none was compared.", "Uranium has no stable isotope, so this crystal is radioactive.", "Its gap is called direct or indirect in the zone of the magnetic cell, which is twice as large as the crystal's primitive cell and folds its bands.", "In our tests on ten oxides and oxychlorides of divalent Cu, the gap in r²SCAN with a U missed measured ones by 0.4 eV on average, and was from 1.0 too narrow to 0.4 too wide.", "With spin–orbit coupling a gap in r²SCAN+U is usually too narrow, so it needn't be nearer the real one than the gap without.", "r²SCAN+U can choose the wrong magnetic order, or give one to a crystal that really has none."], "caution": "Some of these results are doubtful; see the notes after them.", "structure": {"cell": {"a": 14.676, "b": 5.85, "c": 5.248, "beta": 110.4}, "sites": [["Cu", "4e", 0.25, 0.25, 0], ["U", "2c", 0, 0, 0.5], ["As", "4i", 0.3544, 0, 0.5973], ["O", "4i", 0.1008, 0, 0.8212], ["O", "4i", 0.2745, 0, 0.2686], ["O", "4i", 0.2862, 0, 0.8017], ["O", "8j", 0.0771, 0.2664, 0.3422]], "relaxed_in": "r²SCAN+U (U = 3 eV on Cu)", "before_relaxation": {"source": "a guess, made by putting other elements into another crystal's structure, and relaxing or resizing it with learned potentials", "space_group": "C2/m", "cell": {"a": 14.687, "b": 5.846, "c": 5.253, "beta": 107.94}, "sites": [["Cu", "4e", 0.25, 0.25, 0], ["U", "2c", 0, 0, 0.5], ["As", "4i", 0.3496, 0, 0.5844], ["O", "4i", 0.0933, 0, 0.8235], ["O", "4i", 0.2739, 0, 0.2602], ["O", "4i", 0.2775, 0, 0.7865], ["O", "8j", 0.0835, 0.2644, 0.3573]]}}, "values": {"formation_energy_eV_per_atom": -1.801, "energy_above_hull_meV_per_atom": 0, "band_gap_eV": 2.15, "gap_is_direct": false, "least_direct_gap_eV": 2.19, "density_g_per_cm3": 5.31, "volume_Å3_per_atom": 14.08, "magnetic_order": "antiferromagnetic", "kind_of_order_is_decided_in_this_method": true, "net_moment_μB_per_formula_unit": 0.0, "formation_energy_with_spin_orbit_eV_per_atom": -1.81, "band_gap_with_spin_orbit_eV": 2.01, "dimensions_of_bonding": 3, "is_polar": false, "nearest_neighbours_Å": {"As–O": 1.66, "U–O": 1.81, "Cu–O": 1.97}, "neighbours": {"Cu": "6 O (2 at 1.97, 2 at 1.98 and 2 at 2.53 Å)", "U": "6 O (2 at 1.81 and 4 at 2.25 Å, the nearest two 180° apart) [UO₆ octahedron, uneven bonds]", "As": "4 O (2 at 1.66, 1 at 1.70 and 1 at 1.71 Å) [AsO₄ tetrahedron]", "O1": "1 U at 1.81 Å and 2 Cu at 2.53 Å", "O2 and O3": "1 As at 1.70 to 1.71 Å and 2 Cu at 1.97 to 1.98 Å", "O4": "1 As at 1.66 Å and 1 U at 2.25 Å"}, "shortest_distances_of_other_pairs_Å": {"Cu–Cu": 2.92, "Cu–U": 3.97}, "lowest_mixture_of_other_formulas": [{"formula": "Cu3(AsO4)2", "space_group": "P2_1/c", "share_of_atoms": 0.578, "formation_energy_eV_per_atom": -1.177, "structure_is_from": "the Materials Project"}, {"formula": "U2O3(AsO4)2", "space_group": "I4/mmm", "share_of_atoms": 0.333, "formation_energy_eV_per_atom": -2.425, "structure_is_from": "our own calculations"}, {"formula": "UO3", "space_group": "I4/mmm", "share_of_atoms": 0.089, "formation_energy_eV_per_atom": -3.351, "structure_is_from": "our own calculations"}], "energy_above_that_mixture_meV_per_atom": -15}, "notes_on_the_results": {"notes": ["Through its 6 O, Cu shares faces with 2 Cu, and corners with 2 U and 4 As. Through its 6 O, U shares corners with 4 Cu and 4 As. Through its 4 O, As shares corners with 4 Cu and 2 U.", "The formation energy is relative to Cu's fitted energy, α-U, black As (not its usual form) and O₂'s fitted energy.", "Occupations of the d shells' natural orbitals, out of 1 for each spin, with U = 3 eV on Cu: Cu, majority 1.00 × 3, 0.99 × 2 and minority 1.00 × 3, 0.99, 0.29.", "The electrons with a U may settle in several states, and this is the lowest that a search found in this cell.", "Its band edges weren't searched for again with spin–orbit coupling, so its gap with that may be too wide."]}, "run_times": {"relaxation_and_ground_state": ["The learned potential PET-OMat, first guess at the structure, which DFT may not use (15 atoms): 13 s on 4 vCPUs (AMD EPYC).", "r²SCAN+U single point, 12 runs: from 18 s (15 atoms, 32 k-points, light settings) to 73 s (15 atoms, 48 k-points, spin-polarised) on 4 vCPUs (Intel Xeon), summing to 8.9 min.", "r²SCAN+U single point, 9 runs (spin-polarised): from 19 s (30 atoms, 24 k-points, light settings) to 1.8 min (30 atoms, 120 k-points) on 16 vCPUs (Intel Xeon), summing to 6.9 min.", "r²SCAN+U search for the lowest filling of the orbitals, 2 runs (spin-polarised, light settings): 30 s (30 atoms, 9 k-points) and 1.7 min (15 atoms, 15 k-points) on 4 vCPUs (Intel Xeon).", "r²SCAN+U relaxation, 2 runs (spin-polarised): 2.1 min (15 atoms, 48 k-points, 11 steps) and 2.9 min (30 atoms, 30 k-points, 9 steps) on 16 vCPUs (Intel Xeon).", "r²SCAN+U single point with band energies, 4 runs (30 atoms, spin-polarised): from 36 s (120 k-points, bands at 44 k-points) to 81 s (120 k-points, bands at 25 k-points) on 16 vCPUs, summing to 3.5 min.", "r²SCAN+U+SOC single point with band energies (30 atoms, 20 k-points, bands at 13 k-points): 6.5 min on 16 vCPUs (Intel Xeon).", "Together these used 6.6 vCPU-hours."]}}